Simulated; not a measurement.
{"formula": "Cd2SnO4", "space_group": "Pbam", "property": "cell", "units": {"volume": "Å³ per atom", "a": "Å", "b": "Å", "c": "Å"}, "notes": ["The measured volume is a single paper's, mostly at room temperature, and other papers' can differ from it by 1 or 2%.", "A calculated cell leaves out zero-point and thermal expansion, unless its method names them.", "The starting structure is a measured one from the Crystallography Open Database, with 14 atoms in the primitive cell.", "A method without structure_from relaxed the crystal itself. Its time sums all of its runs on this crystal, with any search of magnetic orders. A method with structure_from starts from that ground state, whose runs its time leaves out, and so does one with relaxed_again_from, which then relaxes the crystal by its own method. Runs on elements and free atoms, which many crystals share, are mostly left out too. Machines differ, so like runs' times can differ severalfold. K-points are counted before symmetry."], "calculated": {"the local density approximation": [{"method": "LDA", "program": "our DFT code", "values": {"volume": 12.23, "a": 5.506, "b": 9.818, "c": 3.167}, "vCPU_hours": 0.29, "longest_run": "Our DFT code, LDA relaxation (14 atoms, 112 k-points, 5 steps): 43 s on 4 vCPUs (Intel Xeon)"}], "GGAs": [{"method": "AM05", "program": "VASP 6.6.1", "values": {"volume": 12.68, "a": 5.57, "b": 9.961, "c": 3.2}}, {"method": "BLYP", "program": "our DFT code", "values": {"volume": 13.72, "a": 5.694, "b": 10.294, "c": 3.278}, "vCPU_hours": 0.27, "longest_run": "Our DFT code, BLYP relaxation (14 atoms, 112 k-points, 7 steps): 40 s on 4 vCPUs (Intel Xeon)"}, {"method": "PBE", "program": "VASP 6.6.1", "values": {"volume": 13.2, "a": 5.644, "b": 10.107, "c": 3.24}}, {"method": "PBE", "program": "our DFT code", "values": {"volume": 13.21, "a": 5.646, "b": 10.109, "c": 3.241}, "vCPU_hours": 0.24, "longest_run": "Our DFT code, PBE relaxation (14 atoms, 112 k-points, 7 steps): 35 s on 4 vCPUs (Intel Xeon)"}, {"method": "PBEsol", "program": "our DFT code", "values": {"volume": 12.64, "a": 5.571, "b": 9.93, "c": 3.199}, "vCPU_hours": 0.24, "longest_run": "Our DFT code, PBEsol relaxation (14 atoms, 112 k-points, 6 steps): 34 s on 4 vCPUs (Intel Xeon)"}, {"method": "PBEsol", "program": "VASP 6.6.1", "values": {"volume": 12.63, "a": 5.569, "b": 9.927, "c": 3.199}}, {"method": "revPBE", "program": "our DFT code", "values": {"volume": 13.52, "a": 5.687, "b": 10.205, "c": 3.261}, "vCPU_hours": 0.25, "longest_run": "Our DFT code, revPBE relaxation (14 atoms, 112 k-points, 7 steps): 42 s on 4 vCPUs (Intel Xeon)"}, {"method": "RPBE", "program": "our DFT code", "values": {"volume": 13.64, "a": 5.703, "b": 10.241, "c": 3.27}, "vCPU_hours": 0.27, "longest_run": "Our DFT code, RPBE relaxation (14 atoms, 112 k-points, 7 steps): 45 s on 4 vCPUs (Intel Xeon)"}], "GGAs with dispersion forces": [{"method": "BEEF-vdW", "program": "VASP 6.6.1", "values": {"volume": 13.38, "a": 5.675, "b": 10.145, "c": 3.254}}, {"method": "optB86b-vdW", "program": "VASP 6.6.1", "values": {"volume": 12.85, "a": 5.612, "b": 9.968, "c": 3.215}}, {"method": "optB88-vdW", "program": "VASP 6.6.1", "values": {"volume": 13.01, "a": 5.63, "b": 10.027, "c": 3.228}}, {"method": "PBE+D3", "program": "our DFT code", "values": {"volume": 12.91, "a": 5.616, "b": 9.999, "c": 3.219}, "vCPU_hours": 0.27, "longest_run": "Our DFT code, PBE+D3 relaxation (14 atoms, 112 k-points, 5 steps): 28 s on 4 vCPUs (Intel Xeon)"}, {"method": "rev-vdW-DF2", "program": "VASP 6.6.1", "values": {"volume": 12.89, "a": 5.613, "b": 9.99, "c": 3.219}}, {"method": "revPBE+D3", "program": "our DFT code", "values": {"volume": 12.92, "a": 5.628, "b": 9.99, "c": 3.217}, "vCPU_hours": 0.24, "longest_run": "Our DFT code, revPBE+D3 relaxation (14 atoms, 112 k-points, 5 steps): 31 s on 4 vCPUs (Intel Xeon)"}, {"method": "rVV10", "program": "VASP 6.6.1", "values": {"volume": 13.33, "a": 5.67, "b": 10.11, "c": 3.256}}, {"method": "vdW-DF-cx", "program": "VASP 6.6.1", "values": {"volume": 12.69, "a": 5.594, "b": 9.914, "c": 3.204}}, {"method": "vdW-DF2", "program": "VASP 6.6.1", "values": {"volume": 13.99, "a": 5.74, "b": 10.331, "c": 3.303}}, {"method": "vdW-DF3-opt2", "program": "VASP 6.6.1", "values": {"volume": 12.83, "a": 5.605, "b": 9.971, "c": 3.214}}], "meta-GGAs": [{"method": "LAK", "program": "VASP 6.6.1", "values": {"volume": 13.17, "a": 5.643, "b": 10.091, "c": 3.237}}, {"method": "MS2", "program": "VASP 6.6.1", "values": {"volume": 12.73, "a": 5.587, "b": 9.939, "c": 3.209}}, {"method": "r²SCAN", "program": "our DFT code", "values": {"volume": 12.68, "a": 5.586, "b": 9.935, "c": 3.2}, "vCPU_hours": 0.15, "longest_run": "Our DFT code, r²SCAN single point with band energies (14 atoms, 60 k-points, bands at 90 k-points): 16 s on 4 vCPUs (Intel Xeon 6975P-C)"}, {"method": "r²SCAN", "program": "VASP 6.6.1", "values": {"volume": 12.69, "a": 5.586, "b": 9.94, "c": 3.2}}, {"method": "r²SCAN", "program": "ABINIT 10.8.3", "values": {"volume": 12.69, "a": 5.585, "b": 9.938, "c": 3.2}}, {"method": "r²SCAN+D3", "program": "our DFT code", "values": {"volume": 12.55, "a": 5.574, "b": 9.883, "c": 3.19}, "vCPU_hours": 0.22, "longest_run": "Our DFT code, r²SCAN+D3 single point (14 atoms, 60 k-points, spin-polarised): 33 s on 4 vCPUs (Intel Xeon)"}, {"method": "r²SCAN+D4", "program": "our DFT code", "values": {"volume": 12.58, "a": 5.576, "b": 9.895, "c": 3.192}, "vCPU_hours": 0.22, "longest_run": "Our DFT code, r²SCAN+D4 single point (14 atoms, 60 k-points, spin-polarised): 33 s on 4 vCPUs (Intel Xeon)"}, {"method": "r²SCAN+rVV10", "program": "our DFT code", "values": {"volume": 12.55, "a": 5.576, "b": 9.874, "c": 3.191}, "vCPU_hours": 0.21, "longest_run": "Our DFT code, r²SCAN+rVV10 single point (14 atoms, 60 k-points, spin-polarised): 34 s on 4 vCPUs (Intel Xeon)"}, {"method": "SCAN", "program": "VASP 6.6.1", "values": {"volume": 12.65, "a": 5.573, "b": 9.956, "c": 3.191}}], "hybrid functionals": [{"method": "B3LYP", "program": "our DFT code", "values": {"volume": 13.11, "a": 5.607, "b": 10.141, "c": 3.228}, "vCPU_hours": 0.61, "longest_run": "Our DFT code, B3LYP single point with band energies (14 atoms, 135 k-points, bands at 2 k-points): 48 s on 16 vCPUs (Intel Xeon)"}, {"method": "HSE06", "program": "our DFT code", "values": {"volume": 12.66, "a": 5.569, "b": 9.968, "c": 3.194}, "vCPU_hours": 0.56, "longest_run": "Our DFT code, r²SCAN single point (14 atoms, 240 k-points): 51 s on 4 vCPUs (Intel Xeon)"}, {"method": "HSE06", "program": "VASP 6.6.1", "values": {"volume": 12.65, "a": 5.562, "b": 9.972, "c": 3.194}}, {"method": "HSE06+D3", "program": "our DFT code", "values": {"volume": 12.35, "a": 5.536, "b": 9.849, "c": 3.17}, "vCPU_hours": 1.5, "longest_run": "Our DFT code, HSE06 single point with band energies (14 atoms, 135 k-points, bands at 1 k-point): 4.1 min on 16 vCPUs (Intel Xeon)"}, {"method": "HSEsol", "program": "our DFT code", "values": {"volume": 12.3, "a": 5.521, "b": 9.845, "c": 3.169}, "vCPU_hours": 0.99, "longest_run": "Our DFT code, HSEsol relaxation (14 atoms, 30 k-points, 5 steps): 2.2 min on 16 vCPUs (AMD EPYC)"}, {"method": "PBE0", "program": "our DFT code", "values": {"volume": 12.65, "a": 5.568, "b": 9.963, "c": 3.194}, "vCPU_hours": 0.49, "longest_run": "Our DFT code, r²SCAN single point (14 atoms, 240 k-points): 37 s on 4 vCPUs (Intel Xeon)"}, {"method": "r²SCAN0", "program": "our DFT code", "values": {"volume": 12.4, "a": 5.542, "b": 9.869, "c": 3.174}, "vCPU_hours": 0.49, "longest_run": "Our DFT code, r²SCAN single point (14 atoms, 240 k-points): 39 s on 4 vCPUs (Intel Xeon)"}, {"method": "r²SCANh", "program": "our DFT code", "values": {"volume": 12.56, "a": 5.567, "b": 9.907, "c": 3.189}, "vCPU_hours": 0.62, "longest_run": "Our DFT code, r²SCANh single point with band energies (14 atoms, 135 k-points, bands at 1 k-point): 58 s on 16 vCPUs (Intel Xeon)"}]}, "without_a_value": [{"methods": ["revTPSS in VASP"], "why": "Our set-up doesn't run it."}, {"methods": ["r²SCAN-L in VASP"], "why": "Our set-up doesn't run it."}, {"methods": ["OFR2 in VASP"], "why": "Our set-up doesn't run it."}]}